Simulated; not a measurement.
{"formula": "Ba3Sr2Au4", "space_group": "C2/m", "property": "optical response and colour of a metal", "method": {"name": "r²SCAN", "program": "dft", "known_error": "In our tests on 21 metals, its reflectance near 633 nm missed the measured one by 4 percentage points in the median, but by 19 to 28 in copper, TiN and AuAl₂, and in an earlier test by 38 in VN."}, "notes": ["The spectrum is that of independent particles, without local fields or spin–orbit coupling. The free electrons' damping isn't calculated, but taken as 0.1 eV. The transitions between bands are smeared by 0.1 eV, and their lifetimes, which would smooth peaks and dips, are left out.", "A reflectance is a flat surface's at normal incidence, and the colour is that of its mirror reflection in daylight. They and ε are means over polarisations. The film is free-standing and has that mean ε, and the sunlight is AM1.5G. The sphere is far smaller than the wavelength, and a value for a range is a mean over photon energy.", "r²SCAN puts the filled d bands of Au too high, so any transitions from them begin too low, in a true metal by some tenths of an eV.", "The lowest plasmon is taken as the first energy at which ε₁ rises through zero with an ε₂ under 2, or under 5 if that zero is sharp. The strongest peak of energy loss can lie far higher."], "values": {"unscreened_plasma_energy_of_free_electrons_eV": 2.56, "least_unscreened_plasma_energy_over_polarisations_eV": 2.42, "polarisation_of_plasmon_and_onset": "in the direction in which the crystal conducts best", "lowest_plasmon_eV": 3.11, "interband_onset_eV": null, "width_of_clear_window_above_plasmon_eV": 0.49, "reflectance_percent": {"450 nm": 73, "550 nm": 72, "633 nm": 68, "650 nm": 68}, "permittivity_at_633_nm": {"ε1": -9.1, "ε2": 8.1}, "interband_ε2": {"0.5 eV": 41, "0.75 eV": 28, "1 eV": 28, "1.25 eV": 24, "1.5 eV": 17, "2 eV": 7.4, "3 eV": 0.58, "5 eV": 5.4}, "plasmonic_quality_−ε1/ε2_at_633_nm": 1.1, "colour_CIELAB": {"L*": 88, "a*": -4, "b*": 1, "C*": 4}, "sunlight_absorbed_by_an_opaque_piece_percent": 36, "daylight_through_a_10_nm_film_percent": 57, "width_of_hyperbolic_range_eV": 0.0, "absorption_of_a_small_sphere_in_water_um2_per_um3": {"400 to 700 nm": 64, "700 to 1350 nm": 6.7}, "mean_interband_ε2_from_800_to_2500_nm": 27}, "structure": {"cell": {"a": 15.47, "b": 4.664, "c": 11.393, "beta": 121.04}, "sites": [["Ba", "2a", 0, 0, 0], ["Ba", "4i", 0.1959, 0, 0.7954], ["Sr", "4i", 0.3879, 0, 0.6074], ["Au", "4i", 0.206, 0, 0.307], ["Au", "4i", 0.4045, 0, 0.1074]], "relaxed_in": "r²SCAN", "starting_structure": "a calculated one from the Alexandria database"}, "ground_state": {"method": "r²SCAN", "program": "dft", "energy_above_hull_meV_per_atom": 48, "magnetic_order": "none"}, "notes_on_the_results": {"notes": ["The free electrons' plasma energy is 2.56 eV (2.7 at 23° from a, 2.5 along b and 2.4 at 54° from c). The plasmon is given for light polarised in the direction in which the crystal conducts best. With the transitions between bands, the lowest plasmon lies at 3.11 eV, where that polarisation's ε₁ rises through zero and ε₂, with the free electrons' part, is 0.58.", "Up to 8 eV, the mean ε₂ of the transitions between bands has a local peak of 5.6 at 4.6 eV. For light polarised in the direction in which the crystal conducts best, the ε₂ of the transitions between bands is already over 1 at 0.3 eV, the lowest energy that is looked at, so no onset is given. But it falls under 1 higher up. Counting only energies below 5 eV, it stays there longest from 2.72 eV, and that stretch ends at 3.60 eV. It stays under 1 from the plasmon up to 3.60 eV, which is a clear window of 0.49 eV.", "At 633 nm, depending on the polarisation, the reflectance runs from 67 to 70%, a contrast of 3 points.", "Between 0.5 and 5 eV, a small sphere of it in water absorbs with its most prominent peak at 2.66 eV, where its cross-section for each volume is 217 μm² per μm³ and ε is −3.2 + 1.1i for the polarisation that absorbs most. The sphere's plasmon needs ε₁ near −3.5 and a small ε₂.", "From 5.11 eV to 5.67 eV, ε₁ is negative for one polarisation and positive for another, and that is the widest of several such stretches. But to count as hyperbolic it has to be larger in size than ε₂ in both, and no such range is 0.05 eV wide. Within that stretch it comes nearest at 5.28 eV, where ε is −0.40 + 4.8i along b and 0.86 + 4.9i at 51° from c."]}, "run_times": {"this_property": ["r²SCAN single point with independent-particle optics (9 atoms, 200 k-points, 100-point k-mesh for the optics, 182 bands, k·p interpolation between the k-points): 47 s on 16 vCPUs (AMD EPYC)."]}}